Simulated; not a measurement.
{"formula": "Ge4TeSe3", "space_group": "R3m", "property": "refractive index and optical absorption", "method": {"name": "r²SCAN with spin–orbit coupling, by independent particles, with the shift that would give HSE06's gap without the coupling, and without excitons, local fields or phonons", "program": "dft", "known_error": "In our tests it missed 15 measured gaps of compounds of Tl, Pb or Bi by 0.4 eV on average, mostly too low, and eight refractive indices were 4% too high."}, "notes": ["Each transition is smeared by 0.1 eV, which limits how well an onset is placed.", "The remaining notes are on the crystal's structure and ground state.", "The ground state's two gaps alone don't show whether spin–orbit coupling has inverted the bands.", "With spin–orbit coupling a gap in r²SCAN+rVV10 is usually too narrow, unless the bands are inverted, so it needn't be nearer the real one than the gap without."], "caution": "Some of these results are doubtful; see the notes after them.", "values": {"refractive_index_at_long_wavelengths": 5.33, "electronic_permittivity": 28.5, "refractive_index_at_589_nm": 5.26, "refractive_index_at_589_nm_by_polarisation": {"across c": 5.36, "along c": 5.07}, "birefringence_at_long_wavelengths": 0.275, "birefringence_at_589_nm": 0.286, "abbe_number": null, "onset_of_direct_absorption_at_1_per_μm_eV": 0.43, "onset_above_band_gap_eV": 0.17, "onset_of_direct_absorption_at_10_per_μm_eV": 1.07, "direct_absorption_at_589_nm_per_μm": 69, "efficiency_of_an_ideal_solar_cell_0.5_μm_thick_by_direct_absorption_percent": 3.0}, "structure": {"cell": {"a": 7.955, "c": 10.702}, "sites": [["Ge", "3a", 0, 0, 0], ["Ge", "9b", 0.1599, 0.8401, 0.3338], ["Te", "3a", 0, 0, 0.5296], ["Se", "9b", 0.1672, 0.8328, 0.8763]], "relaxed_in": "r²SCAN+rVV10", "starting_structure": "an ordered model of a disordered alloy, made by putting other elements into a structure from the Materials Project or the Crystallography Open Database and relaxing it with the learned potential PET-OMat"}, "ground_state": {"method": "r²SCAN+rVV10", "program": "dft", "energy_above_hull_meV_per_atom": 65, "magnetic_order": "none"}, "notes_on_the_results": {"notes": ["Every transition is moved up by 0.13 eV, which without the coupling would make the least direct gap 0.38 eV, as in HSE06. The coupling narrows r²SCAN's least direct gap by 0.06 eV, to 0.19 eV, which the shift makes 0.32 eV. It narrows r²SCAN's band gap by 0.11 eV, and the same change turns the 0.36 eV in HSE06 into 0.25 eV.", "Some polarisation reaches 1 per μm at 0.39 eV, and at 0.48 eV all of them do, a spread of 0.09 eV. By axis, it is first reached at 0.48 eV across c and 0.39 eV along c.", "Up to 7 eV, the mean ε₂, smoothed, has a peak of 35 at 2.3 eV.", "Light of 589 nm lies above the direct gap, so the index there is the real part of a complex one, which we haven't tested and which can change fast with the wavelength. The mean index doesn't rise from 656 nm to 486, where it is 5.50 and 3.78, so it has no Abbe number.", "Sunlight (AM1.5G) offers 69.0 mA/cm² above the band gap of 0.25 eV, of which a film 500 nm thick on a mirror, with no reflection at its front, absorbs 66.3 by direct transitions. With only the radiative loss of a perfect absorber with that gap, a film's efficiency would be 3.0%.", "Without the coupling, by the same functional and shift, absorption would reach 1 per μm at 0.52 eV, which is 0.16 eV above its band gap of 0.36 eV; the spread between polarisations would be 0.14 eV; at 589 nm the absorption would be 72 per μm and the index 5.30; a film's efficiency would be 7.5%.", "The coupling could be strong enough here to have inverted the bands, which this crystal's symmetry wouldn't show. If it has, this isn't an ordinary insulator's spectrum.", "The onsets share the error of HSE06's gap. In our tests on 27 semiconductors to which it gave under 1 eV, HSE06 missed the measured gap by 0.2 eV on average.", "The remaining notes are on the crystal's structure and ground state.", "In r²SCAN+rVV10, a gap as narrow as this crystal's is often half the real one, or less."]}, "run_times": {"this_property": ["r²SCAN single point, 2 runs (8 atoms): 5 s (54 k-points) and 8 s (200 k-points) on 4 vCPUs (AMD EPYC).", "r²SCAN single point with band energies, 4 runs (8 atoms, 112 k-points): from 7 s (bands at 27 k-points) to 14 s (bands at 101 k-points) on 4 vCPUs (AMD EPYC), summing to 36 s.", "HSE06 single point with band energies, 3 runs (8 atoms, 108 k-points, bands at 3 k-points): 34 to 50 s each on 16 vCPUs (AMD EPYC), summing to 2.2 min.", "r²SCAN+SOC single point with band energies (8 atoms, 108 k-points, with a search for the band edges over many further k-points): 13 s on 16 vCPUs (AMD EPYC).", "r²SCAN+SOC ground state and band symmetries (8 atoms, 6×6×6 k-mesh): 40 s on 16 vCPUs (AMD EPYC).", "r²SCAN+SOC single point with independent-particle optics (8 atoms, 256 k-points, 6,912-point k-mesh for the optics, 74 empty bands): 14 min on 32 vCPUs (AMD EPYC).", "r²SCAN single point with independent-particle optics (8 atoms, 256 k-points, 6,912-point k-mesh for the optics, 37 empty bands): 3.3 min on 16 vCPUs (AMD EPYC).", "r²SCAN single point with independent-particle optics (8 atoms, 196 k-points, 37 empty bands): 32 min on 4 vCPUs (AMD EPYC).", "Together these used 11 vCPU-hours."]}}